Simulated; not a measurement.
{"formula": "La6CoRuSn2", "space_group": "I4/mmm", "property": "plasma frequency and Fermi velocity", "method": {"name": "r²SCAN", "program": "The DFT code and BoltzTraP2 26.3.1", "known_error": "In our tests on 28 metals, its plasma frequencies missed the measured ones by 13% in the median and were mostly too high, most of all in the magnets Fe and FeSn, at 1.7 and 2.6 times the measured."}, "notes": ["BoltzTraP2 interpolated the bands from 75 irreducible k-points. The sums over the Fermi surface are at 300 K, without spin–orbit coupling. The plasma frequency is Drude's, unscreened. All electrons are taken to have one mean free path λ, which isn't calculated. Correlations that make electrons heavier are left out.", "The remaining notes are on the crystal's structure and ground state.", "r²SCAN puts the magnetic metals Cr, Fe and Co too low in energy beside many of their compounds, so one that has been made can seem unstable, most of all where that element is among its competing phases."], "structure": {"cell": {"a": 7.595, "c": 10.631}, "sites": [["La", "4e", 0, 0, 0.2432], ["La", "8h", 0.2481, 0.2481, 0], ["Co", "2a", 0, 0, 0], ["Ru", "2b", 0, 0, 0.5], ["Sn", "4d", 0, 0.5, 0.25]], "relaxed_in": "r²SCAN", "starting_structure": "a calculated one from the Alexandria database"}, "values": {"plasma_frequency_eV": 3.82, "rms_fermi_velocity_1e5_m_per_s": 5.35, "resistivity_times_mean_free_path_1e-16_ohm_m2": 19.0, "lowest_plasma_frequency_eV": 3.72, "highest_plasma_frequency_eV": 3.87, "resistivity_times_mean_free_path_along_best_axis_1e-16_ohm_m2": 18.8, "resistivity_times_mean_free_path_along_worst_axis_1e-16_ohm_m2": 19.5}, "ground_state": {"method": "r²SCAN", "program": "dft", "energy_above_hull_meV_per_atom": 68, "magnetic_order": "none"}, "notes_on_the_results": {"notes": ["The plasma frequency is 3.87 eV in the ab plane and 3.72 along c, with a root mean square of 3.82. On their own k-mesh, these sums have 0.60 states per eV and atom at the Fermi level.", "The resistivity times λ is 18.8 × 10⁻¹⁶ Ω m² in the ab plane and 19.5 along c, with a harmonic mean of 19.0."]}, "run_times": {"this_property": ["r²SCAN single point with band energies (10 atoms, 144 k-points, bands at 30 k-points): 23 s on 4 vCPUs (AMD EPYC).", "r²SCAN single point with band energies, 2 runs (10 atoms, 144 k-points): 12 s (bands at 75 k-points) and 36 s (bands at 320 k-points) on 16 vCPUs (AMD EPYC).", "BoltzTraP2, band interpolation and Boltzmann transport, 2 runs (10 atoms, 4 bands): 4 s (30 irreducible k-points) and 4 s (75 irreducible k-points) on 4 vCPUs (AMD EPYC).", "Together these used 15 vCPU-minutes."]}}